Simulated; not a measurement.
{"formula": "BiRhSbO6", "space_group": "P-31c", "property": "band gap", "method": {"name": "HSE06, without phonons or spin–orbit coupling", "program": "The DFT code, with its own PAW data", "known_error": "In our one test on a magnet of a 4d or 5d metal HSE06's gap was about 2 eV wider than the measured one, and in 44 magnetic insulators of 3d metals it missed by 0.7 eV on average."}, "notes": ["Spin–orbit coupling, which is left out, may narrow or close this gap.", "In our tests on 266 insulators with bismuth, it took 0.45 eV off the gap in the median, and up to 1.7.", "HSE06 with spin–orbit coupling isn't set up here for magnets.", "An atomic sphere holds only a third to three quarters of a 4d or 5d ion's spin.", "The remaining notes are on the crystal's structure and ground state.", "Without a U, r²SCAN can turn an insulating oxide or halide with moments into a metal.", "The magnetic orders were compared without spin–orbit coupling, which is strong on Rh, and can change which is lowest.", "r²SCAN can give a metal moments that are too large, or that the real one lacks, and can choose the wrong order."], "caution": "Some of these results are doubtful; see the notes after them.", "values": {"band_gap_eV": 0.97, "gap_type": null, "least_direct_gap_eV": null, "band_gap_with_spin_orbit_eV": null, "sizes_of_the_largest_moments_within_atomic_spheres_μB": {"Rh": 0.61}}, "structure": {"cell": {"a": 5.246, "c": 9.858}, "sites": [["Bi", "2b", 0, 0, 0], ["Rh", "2c", "1/3", "2/3", 0.25], ["Sb", "2d", "2/3", "1/3", 0.25], ["O", "12i", 0.0007, 0.366, 0.1395]], "relaxed_in": "r²SCAN", "starting_structure": "a calculated one from the Alexandria database"}, "ground_state": {"method": "r²SCAN", "program": "dft", "energy_above_hull_meV_per_atom": 70, "band_gap_eV": 0.0, "band_gap_with_spin_orbit_eV": 0.0, "magnetic_order": "ferromagnetic"}, "notes_on_the_results": {"notes": ["By itself the majority spin has a gap of 2.90 eV, and the minority spin one of 0.97.", "The band edges were sought over the whole zone, but the least direct gap wasn't.", "HSE06's state is the lowest that the DFT code found in a search among other orbitals, spin states and valences, in the ground state's cell and magnetic order.", "It lies 25 meV per atom below the state that HSE06 reaches without a search, which has no gap.", "Its electrons have less symmetry than the structure, which wasn't relaxed in that state.", "A distortion would probably widen the gap.", "The search can miss a lower state, and doesn't try orders of the charges or orbitals that need a larger cell.", "The gap is from a k-mesh of 75 points, and changes by under 1% on one of 196.", "HSE06 can hold up moments and open a false gap in a compound of a 4d or 5d metal that is really a metal, as many ruthenates and molybdates are.", "The structure was relaxed as a metal's, since r²SCAN leaves it no gap."]}, "run_times": {"this_property": ["HSE06 single point (18 atoms, 75 k-points, spin-polarised): 71 s on 16 vCPUs (Intel Xeon).", "HSE06 search for a lower state of the electrons (18 atoms, 75 k-points, spin-polarised): 15 min on 16 vCPUs (Intel Xeon).", "HSE06 single point with a search for the band edges (18 atoms, 75 k-points, spin-polarised): 7.8 min on 16 vCPUs (Intel Xeon).", "HSE06 single point with a search for the band edges, on a denser k-mesh (18 atoms, 196 k-points, spin-polarised): 12 min on 16 vCPUs (Intel Xeon).", "Together these used 9.4 vCPU-hours."]}}